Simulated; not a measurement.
{"material": "amorphous Si₀.₆Ge₀.₄O₂ on GaN", "family": "amorphous insulators on GaN and silicon carbide", "design": {"channel": "GaN", "host": "Si", "guest": "Ge", "share": 0.4, "nitrogen": 0}, "what": "one periodic stack of amorphous Si₀.₆Ge₀.₄O₂ and GaN(0001), with two interfaces", "formula": "Ga120Ge16H18N120O89Si24", "method": "Quenched from the melt with the learned potential PET-MAD, and partly relaxed in r²SCAN with the channel's inner planes held. The barriers use this stack's line-up, HSE06 edges for the channel, and dielectric-dependent PBE0 edges for the vibrating glass. The channel is two mirrored halves, whose backs are capped with hydrogen and face each other across a gap.", "check_against_measurements": {"summary": "Barriers for holes were compared with 18 photoemission values from three groups, mostly of simple oxides on GaN. A change of insulator within one group's values was 0.63 eV off, against 1.03 eV for predicting no change, but among the metal oxides alone it was hardly better than predicting no change. Barriers for electrons failed the same check (1.6 eV off, no better than no change), and oxynitrides, the interface's own dipole and the other properties are unchecked.", "properties": {"barrier for holes": {"bar": "missed, with an error in a change of 0.63 eV, where 0.5 was allowed and predicting no change gives 1.03", "least_change_taken_as_resolved": "0.65 eV"}}, "failed": {"barrier for electrons": "an error in a change of 1.63 eV, against a bar of 0.50 and 1.60 for predicting no change"}}, "known_limit": "Against 12 measured cases on GaN and SiC, ten of this method's conduction edges were within about 0.8 eV, as often high as low. MgO's was about 3 eV too low, and that of an oxide of Al and Ti 1.5 eV too high. So a change in the barrier for electrons between insulators was no better than predicting none.", "caveats": ["By our own rule, a cell is partly crystallised if its cations' strongest Bragg peak is over half a perfect crystal's. Glassy ones have 0.15 to 0.4 of it, and some lie between.", "The hybrid's gaps of these glasses can miss those of real films by about 2 eV either way. Silica's is 9.9 eV against a measured 8.9 (Afanas'ev and Stesmans, 2000), and MgO's barriers on GaN are 2.3 eV for holes and 0.1 for electrons, against a measured 1.2 and 2.8 (Supardan and colleagues, 2019)."], "against_photoemission": "This very pair wasn't compared. In the check's SiO₂ on GaN, the barrier for holes is within 0.1 eV of the median of 2 series of measurements (whose values span 1.2 eV). This design may miss by another amount.", "quench_ps": 13.8, "partly_crystallised": false, "strongest_bragg_peak_of_the_cations": 0.272, "barriers_ev": {"electrons": 1.613, "holes": 3.775}, "r2scan_gap_at_one_k_point_ev": 0.696, "largest_force_left_ev_angstrom": 0.125, "structure_from_learned_potential": {"lattice_angstrom": [[9.567, 5.524, 0.0], [-9.567, 5.524, 0.0], [0.0, 0.0, 48.787]], "sites_fractional": [["Ga", 0.0027, 0.5008, 0.5763], ["Ga", 0.1676, 0.8314, 0.5746], ["Ga", 0.0059, 0.0115, 0.5753], ["Ga", 0.1706, 0.3391, 0.5738], ["Ga", 0.342, 0.6731, 0.5772], ["Ga", 0.3319, 0.158, 0.5769], ["Ga", 0.4992, 0.4964, 0.5753], ["Ga", 0.6704, 0.8369, 0.5751], ["Ga", 0.5019, 0.0031, 0.5756], ["Ga", 0.6722, 0.3331, 0.5801], ["Ga", 0.8379, 0.6682, 0.5733], ["Ga", 0.8317, 0.1618, 0.5752], ["N", 0.1711, 0.6668, 0.5626], ["N", 0.332, 0.9952, 0.5612], ["N", 0.1731, 0.1715, 0.5617], ["N", 0.3379, 0.5059, 0.5621], ["N", 0.5053, 0.8387, 0.5621], ["N", 0.5011, 0.3272, 0.5645], ["N", 0.6671, 0.6655, 0.5613], ["N", 0.8383, 0.9992, 0.561], ["N", 0.6707, 0.1708, 0.5625], ["N", 0.8351, 0.4986, 0.5626], ["N", 0.0047, 0.8413, 0.5626], ["N", 0.9984, 0.3322, 0.5625], ["Ga", 0.1676, 0.6665, 0.5225], ["Ga", 0.3335, 0.9995, 0.522], ["Ga", 0.168, 0.1671, 0.522], ["Ga", 0.3346, 0.5017, 0.5222], ["Ga", 0.5006, 0.8343, 0.5224], ["Ga", 0.5008, 0.3319, 0.5234], ["Ga", 0.6663, 0.6666, 0.522], ["Ga", 0.8339, 0.9996, 0.5217], ["Ga", 0.6673, 0.1679, 0.5228], ["Ga", 0.8328, 0.4983, 0.5227], ["Ga", 0.0008, 0.835, 0.5221], ["Ga", 0.999, 0.333, 0.5224], ["N", 0.0, 0.5, 0.5087], ["N", 0.1667, 0.8333, 0.5087], ["N", 0.0, 0.0, 0.5087], ["N", 0.1667, 0.3333, 0.5087], ["N", 0.3333, 0.6667, 0.5087], ["N", 0.3333, 0.1667, 0.5087], ["N", 0.5, 0.5, 0.5087], ["N", 0.6667, 0.8333, 0.5087], ["N", 0.5, 0.0, 0.5087], ["N", 0.6667, 0.3333, 0.5087], ["N", 0.8333, 0.6667, 0.5087], ["N", 0.8333, 0.1667, 0.5087], ["Ga", 0.0, 0.5, 0.4686], ["Ga", 0.1667, 0.8333, 0.4686], ["Ga", 0.0, 0.0, 0.4686], ["Ga", 0.1667, 0.3333, 0.4686], ["Ga", 0.3333, 0.6667, 0.4686], ["Ga", 0.3333, 0.1667, 0.4686], ["Ga", 0.5, 0.5, 0.4686], ["Ga", 0.6667, 0.8333, 0.4686], ["Ga", 0.5, 0.0, 0.4686], ["Ga", 0.6667, 0.3333, 0.4686], ["Ga", 0.8333, 0.6667, 0.4686], ["Ga", 0.8333, 0.1667, 0.4686], ["N", 0.1667, 0.6667, 0.4555], ["N", 0.3333, 1.0, 0.4555], ["N", 0.1667, 0.1667, 0.4555], ["N", 0.3333, 0.5, 0.4555], ["N", 0.5, 0.8333, 0.4555], ["N", 0.5, 0.3333, 0.4555], ["N", 0.6667, 0.6667, 0.4555], ["N", 0.8333, 1.0, 0.4555], ["N", 0.6667, 0.1667, 0.4555], ["N", 0.8333, 0.5, 0.4555], ["N", 0.0, 0.8333, 0.4555], ["N", 1.0, 0.3333, 0.4555], ["Ga", 0.1667, 0.6667, 0.4154], ["Ga", 0.3333, 1.0, 0.4154], ["Ga", 0.1667, 0.1667, 0.4154], ["Ga", 0.3333, 0.5, 0.4154], ["Ga", 0.5, 0.8333, 0.4154], ["Ga", 0.5, 0.3333, 0.4154], ["Ga", 0.6667, 0.6667, 0.4154], ["Ga", 0.8333, 1.0, 0.4154], ["Ga", 0.6667, 0.1667, 0.4154], ["Ga", 0.8333, 0.5, 0.4154], ["Ga", 0.0, 0.8333, 0.4154], ["Ga", 1.0, 0.3333, 0.4154], ["N", 0.0, 0.5, 0.4023], ["N", 0.1667, 0.8333, 0.4023], ["N", 0.0, 0.0, 0.4023], ["N", 0.1667, 0.3333, 0.4023], ["N", 0.3333, 0.6667, 0.4023], ["N", 0.3333, 0.1667, 0.4023], ["N", 0.5, 0.5, 0.4023], ["N", 0.6667, 0.8333, 0.4023], ["N", 0.5, 0.0, 0.4023], ["N", 0.6667, 0.3333, 0.4023], ["N", 0.8333, 0.6667, 0.4023], ["N", 0.8333, 0.1667, 0.4023], ["Ga", 0.0, 0.5, 0.3622], ["Ga", 0.1667, 0.8333, 0.3622], ["Ga", 0.0, 0.0, 0.3622], ["Ga", 0.1667, 0.3333, 0.3622], ["Ga", 0.3333, 0.6667, 0.3622], ["Ga", 0.3333, 0.1667, 0.3622], ["Ga", 0.5, 0.5, 0.3622], ["Ga", 0.6667, 0.8333, 0.3622], ["Ga", 0.5, 0.0, 0.3622], ["Ga", 0.6667, 0.3333, 0.3622], ["Ga", 0.8333, 0.6667, 0.3622], ["Ga", 0.8333, 0.1667, 0.3622], ["N", 0.1667, 0.6667, 0.349], ["N", 0.3333, 1.0, 0.349], ["N", 0.1667, 0.1667, 0.349], ["N", 0.3333, 0.5, 0.349], ["N", 0.5, 0.8333, 0.349], ["N", 0.5, 0.3333, 0.349], ["N", 0.6667, 0.6667, 0.349], ["N", 0.8333, 1.0, 0.349], ["N", 0.6667, 0.1667, 0.349], ["N", 0.8333, 0.5, 0.349], ["N", 0.0, 0.8333, 0.349], ["N", 1.0, 0.3333, 0.349], ["H", 0.3333, 1.0, 0.3281], ["H", 0.1667, 0.1667, 0.3281], ["H", 0.3333, 0.5, 0.3281], ["H", 0.5, 0.8333, 0.3281], ["H", 0.6667, 0.6667, 0.3281], ["H", 0.6667, 0.1667, 0.3281], ["H", 0.8333, 0.5, 0.3281], ["H", 0.0, 0.8333, 0.3281], ["H", 1.0, 0.3333, 0.3281], ["Ga", 0.9891, 0.495, 0.9999], ["Ga", 0.1634, 0.8297, 0.9961], ["Ga", 0.9997, 0.0022, 0.0017], ["Ga", 0.1651, 0.3335, 0.0021], ["Ga", 0.3319, 0.6629, 0.9994], ["Ga", 0.3287, 0.1685, 0.9993], ["Ga", 0.4944, 0.5001, 1.0], ["Ga", 0.6684, 0.8378, 0.002], ["Ga", 0.496, 0.9988, 0.0063], ["Ga", 0.654, 0.3273, 0.9983], ["Ga", 0.8301, 0.6687, 0.002], ["Ga", 0.8323, 0.1649, 0.0023], ["N", 0.1605, 0.6616, 0.0109], ["N", 0.3278, 0.997, 0.0122], ["N", 0.1662, 0.1689, 0.0148], ["N", 0.3303, 0.5, 0.0146], ["N", 0.4974, 0.8333, 0.014], ["N", 0.4952, 0.3333, 0.0131], ["N", 0.6625, 0.6679, 0.0135], ["N", 0.8349, 0.0035, 0.0156], ["N", 0.6642, 0.1665, 0.0133], ["N", 0.8234, 0.4944, 0.0126], ["N", 0.0029, 0.8343, 0.0131], ["N", 0.9939, 0.3339, 0.0136], ["Ga", 0.1662, 0.6664, 0.0521], ["Ga", 0.3303, 0.9994, 0.0531], ["Ga", 0.167, 0.1673, 0.0537], ["Ga", 0.3335, 0.5001, 0.0536], ["Ga", 0.4996, 0.8319, 0.054], ["Ga", 0.4992, 0.3335, 0.0528], ["Ga", 0.6656, 0.6663, 0.0533], ["Ga", 0.8343, 0.0006, 0.0544], ["Ga", 0.6675, 0.1682, 0.0539], ["Ga", 0.8318, 0.4988, 0.053], ["Ga", 0.0014, 0.834, 0.0529], ["Ga", 0.9999, 0.334, 0.0536], ["N", 0.0, 0.5, 0.0664], ["N", 0.1667, 0.8333, 0.0664], ["N", 0.0, 0.0, 0.0664], ["N", 0.1667, 0.3333, 0.0664], ["N", 0.3333, 0.6667, 0.0664], ["N", 0.3333, 0.1667, 0.0664], ["N", 0.5, 0.5, 0.0664], ["N", 0.6667, 0.8333, 0.0664], ["N", 0.5, 0.0, 0.0664], ["N", 0.6667, 0.3333, 0.0664], ["N", 0.8333, 0.6667, 0.0664], ["N", 0.8333, 0.1667, 0.0664], ["Ga", 0.0, 0.5, 0.1065], ["Ga", 0.1667, 0.8333, 0.1065], ["Ga", 0.0, 0.0, 0.1065], ["Ga", 0.1667, 0.3333, 0.1065], ["Ga", 0.3333, 0.6667, 0.1065], ["Ga", 0.3333, 0.1667, 0.1065], ["Ga", 0.5, 0.5, 0.1065], ["Ga", 0.6667, 0.8333, 0.1065], ["Ga", 0.5, 0.0, 0.1065], ["Ga", 0.6667, 0.3333, 0.1065], ["Ga", 0.8333, 0.6667, 0.1065], ["Ga", 0.8333, 0.1667, 0.1065], ["N", 0.1667, 0.6667, 0.1196], ["N", 0.3333, 1.0, 0.1196], ["N", 0.1667, 0.1667, 0.1196], ["N", 0.3333, 0.5, 0.1196], ["N", 0.5, 0.8333, 0.1196], ["N", 0.5, 0.3333, 0.1196], ["N", 0.6667, 0.6667, 0.1196], ["N", 0.8333, 1.0, 0.1196], ["N", 0.6667, 0.1667, 0.1196], ["N", 0.8333, 0.5, 0.1196], ["N", 0.0, 0.8333, 0.1196], ["N", 1.0, 0.3333, 0.1196], ["Ga", 0.1667, 0.6667, 0.1597], ["Ga", 0.3333, 1.0, 0.1597], ["Ga", 0.1667, 0.1667, 0.1597], ["Ga", 0.3333, 0.5, 0.1597], ["Ga", 0.5, 0.8333, 0.1597], ["Ga", 0.5, 0.3333, 0.1597], ["Ga", 0.6667, 0.6667, 0.1597], ["Ga", 0.8333, 1.0, 0.1597], ["Ga", 0.6667, 0.1667, 0.1597], ["Ga", 0.8333, 0.5, 0.1597], ["Ga", 0.0, 0.8333, 0.1597], ["Ga", 1.0, 0.3333, 0.1597], ["N", 0.0, 0.5, 0.1728], ["N", 0.1667, 0.8333, 0.1728], ["N", 0.0, 0.0, 0.1728], ["N", 0.1667, 0.3333, 0.1728], ["N", 0.3333, 0.6667, 0.1728], ["N", 0.3333, 0.1667, 0.1728], ["N", 0.5, 0.5, 0.1728], ["N", 0.6667, 0.8333, 0.1728], ["N", 0.5, 0.0, 0.1728], ["N", 0.6667, 0.3333, 0.1728], ["N", 0.8333, 0.6667, 0.1728], ["N", 0.8333, 0.1667, 0.1728], ["Ga", 0.0, 0.5, 0.2129], ["Ga", 0.1667, 0.8333, 0.2129], ["Ga", 0.0, 0.0, 0.2129], ["Ga", 0.1667, 0.3333, 0.2129], ["Ga", 0.3333, 0.6667, 0.2129], ["Ga", 0.3333, 0.1667, 0.2129], ["Ga", 0.5, 0.5, 0.2129], ["Ga", 0.6667, 0.8333, 0.2129], ["Ga", 0.5, 0.0, 0.2129], ["Ga", 0.6667, 0.3333, 0.2129], ["Ga", 0.8333, 0.6667, 0.2129], ["Ga", 0.8333, 0.1667, 0.2129], ["N", 0.1667, 0.6667, 0.2261], ["N", 0.3333, 1.0, 0.2261], ["N", 0.1667, 0.1667, 0.2261], ["N", 0.3333, 0.5, 0.2261], ["N", 0.5, 0.8333, 0.2261], ["N", 0.5, 0.3333, 0.2261], ["N", 0.6667, 0.6667, 0.2261], ["N", 0.8333, 1.0, 0.2261], ["N", 0.6667, 0.1667, 0.2261], ["N", 0.8333, 0.5, 0.2261], ["N", 0.0, 0.8333, 0.2261], ["N", 1.0, 0.3333, 0.2261], ["H", 0.3333, 1.0, 0.247], ["H", 0.1667, 0.1667, 0.247], ["H", 0.3333, 0.5, 0.247], ["H", 0.5, 0.8333, 0.247], ["H", 0.6667, 0.6667, 0.247], ["H", 0.6667, 0.1667, 0.247], ["H", 0.8333, 0.5, 0.247], ["H", 0.0, 0.8333, 0.247], ["H", 1.0, 0.3333, 0.247], ["O", 0.475, 0.6869, 0.6628], ["O", 0.7041, 0.0314, 0.7968], ["O", 0.4699, 0.4532, 0.674], ["O", 0.1791, 0.8055, 0.9592], ["Ge", 0.3056, 0.831, 0.8159], ["O", 0.7107, 0.3516, 0.6174], ["O", 0.236, 0.8226, 0.9023], ["O", 0.1632, 0.221, 0.922], ["O", 0.7084, 0.2257, 0.8326], ["O", 0.6033, 0.9574, 0.9277], ["O", 0.9011, 0.4504, 0.9596], ["Si", 0.6793, 0.2795, 0.647], ["Si", 0.882, 0.6361, 0.7676], ["O", 0.8113, 0.1742, 0.9619], ["Si", 0.1407, 0.4343, 0.7184], ["O", 0.2168, 0.6655, 0.6563], ["Ge", 0.6039, 0.2992, 0.9286], ["Si", 0.1507, 0.1784, 0.7224], ["O", 0.5163, 0.1997, 0.6561], ["Ge", 0.1466, 0.0891, 0.9443], ["O", 0.399, 0.2735, 0.851], ["Ge", 0.4171, 0.0336, 0.6409], ["O", 0.3205, 0.7578, 0.7851], ["O", 0.8697, 0.2827, 0.7665], ["Ge", 0.8436, 0.0226, 0.8886], ["O", 0.9528, 0.2435, 0.8173], ["O", 0.5585, 0.6944, 0.9254], ["O", 0.9795, 0.8873, 0.6507], ["O", 0.2995, 0.1462, 0.963], ["O", 0.8831, 0.7522, 0.6971], ["O", 0.2513, 0.9708, 0.6577], ["O", 0.7102, 0.6675, 0.6572], ["O", 0.0584, 0.0697, 0.6153], ["O", 0.8894, 0.7182, 0.7959], ["O", 0.6933, 0.4818, 0.9249], ["O", 0.0155, 0.3545, 0.9234], ["O", 0.6155, 0.6573, 0.7071], ["Si", 0.1582, 0.3555, 0.9337], ["Si", 0.8747, 0.3144, 0.9396], ["O", 0.4327, 0.0105, 0.8151], ["O", 0.9809, 0.8629, 0.841], ["Si", 0.5604, 0.6198, 0.6758], ["O", 0.9877, 0.415, 0.8486], ["O", 0.2408, 0.4447, 0.693], ["Ge", 0.3898, 0.1445, 0.8755], ["O", 0.9748, 0.0797, 0.7795], ["O", 0.0412, 0.6682, 0.7605], ["O", 0.7842, 0.973, 0.6645], ["Si", 0.4294, 0.5889, 0.945], ["Si", 0.3526, 0.8551, 0.8792], ["O", 0.1764, 0.3499, 0.6106], ["O", 0.4577, 0.2312, 0.9069], ["O", 0.2151, 0.0145, 0.8706], ["O", 0.1127, 0.2933, 0.7354], ["O", 0.0029, 0.0351, 0.9656], ["Si", 0.7458, 0.015, 0.9455], ["Si", 0.7457, 0.3225, 0.7602], ["Ge", 0.675, 0.6629, 0.6194], ["Ge", 0.6046, 0.1131, 0.8051], ["Ge", 0.8722, 0.151, 0.7848], ["Si", 0.8185, 0.1004, 0.6418], ["O", 0.1015, 0.1389, 0.8441], ["O", 0.8315, 0.6734, 0.6108], ["O", 0.0208, 0.5114, 0.6134], ["Ge", 0.1408, 0.9692, 0.6316], ["O", 0.7678, 0.3808, 0.6738], ["O", 0.5117, 0.0512, 0.6108], ["O", 0.746, 0.2721, 0.9188], ["Ge", 0.8517, 0.0313, 0.6973], ["O", 0.1074, 0.5023, 0.7975], ["O", 0.7894, 0.4712, 0.7743], ["O", 0.1301, 0.8104, 0.6137], ["O", 0.2521, 0.2438, 0.7961], ["Ge", 0.1667, 0.6221, 0.7695], ["Si", 0.7733, 0.7502, 0.719], ["Si", 0.8916, 0.7373, 0.6643], ["O", 0.7896, 0.9035, 0.7238], ["O", 0.3181, 0.7804, 0.8491], ["Si", 0.026, 0.8289, 0.8119], ["O", 0.6705, 0.8127, 0.6123], ["Si", 0.5675, 0.8213, 0.9079], ["O", 0.2971, 0.2525, 0.7065], ["O", 0.475, 0.4957, 0.9632], ["O", 0.2971, 0.0941, 0.6129], ["O", 0.523, 0.5089, 0.6129], ["Si", 0.308, 0.3504, 0.6806], ["O", 0.1212, 0.9502, 0.9242], ["O", 0.7143, 0.8994, 0.9674], ["O", 0.9922, 0.6699, 0.9197], ["O", 0.8113, 0.0896, 0.6096], ["O", 0.2151, 0.5607, 0.7415], ["O", 0.8681, 0.0681, 0.923], ["O", 0.7264, 0.164, 0.6526], ["O", 0.9728, 0.9826, 0.8853], ["Si", 0.0902, 0.4132, 0.8239], ["O", 0.589, 0.2573, 0.9634], ["Si", 0.1344, 0.1043, 0.7797], ["O", 0.8043, 0.687, 0.7465], ["Ge", 0.8246, 0.3178, 0.7003], ["O", 0.2987, 0.4938, 0.9245], ["O", 0.4543, 0.0267, 0.8749], ["Si", 0.857, 0.2539, 0.8444], ["O", 0.3683, 0.7105, 0.6136], ["O", 0.1745, 0.1009, 0.7485], ["O", 0.8068, 0.154, 0.7088], ["O", 0.1267, 0.7661, 0.8177], ["O", 0.2289, 0.4129, 0.8347], ["Ge", 0.2607, 0.2703, 0.8317], ["Si", 0.1375, 0.8145, 0.9276], ["O", 0.9566, 0.6397, 0.6582], ["Si", 0.3818, 0.7435, 0.6458], ["O", 0.2278, 0.2519, 0.655], ["Ge", 0.0831, 0.6516, 0.6349], ["O", 0.6063, 0.2093, 0.777], ["O", 0.7269, 0.3299, 0.7282], ["O", 0.4264, 0.7764, 0.8926], ["O", 0.3869, 0.6809, 0.9644], ["O", 0.8446, 0.1536, 0.8687], ["O", 0.452, 0.9041, 0.6554], ["O", 0.8448, 0.6838, 0.9653], ["O", 0.029, 0.083, 0.7012], ["O", 0.9822, 0.2114, 0.6497], ["Ge", 0.8531, 0.5783, 0.9411], ["O", 0.1242, 0.9732, 0.7959], ["Si", 0.0696, 0.9978, 0.8601], ["Si", 0.1118, 0.2253, 0.6317], ["O", 0.0013, 0.4338, 0.7084], ["O", 0.6878, 0.8695, 0.8846], ["O", 0.1421, 0.3535, 0.9664]]}, "structure_after_r2scan": {"lattice_angstrom": [[9.567, 5.524, 0.0], [-9.567, 5.524, 0.0], [0.0, 0.0, 48.787]], "sites_fractional": [["Ga", 0.0027, 0.4994, 0.5755], ["Ga", 0.1684, 0.8305, 0.574], ["Ga", 0.0059, 0.01, 0.5747], ["Ga", 0.1703, 0.3378, 0.5732], ["Ga", 0.3425, 0.672, 0.5766], ["Ga", 0.3314, 0.1573, 0.5762], ["Ga", 0.5, 0.4962, 0.5749], ["Ga", 0.6709, 0.8358, 0.5745], ["Ga", 0.5015, 0.002, 0.5753], ["Ga", 0.672, 0.3329, 0.5792], ["Ga", 0.8385, 0.6672, 0.5727], ["Ga", 0.8316, 0.1614, 0.5746], ["N", 0.1717, 0.6659, 0.5623], ["N", 0.3328, 0.9948, 0.5609], ["N", 0.1728, 0.1707, 0.5613], ["N", 0.3381, 0.5048, 0.562], ["N", 0.5058, 0.8378, 0.5619], ["N", 0.5012, 0.3271, 0.5642], ["N", 0.6679, 0.665, 0.5609], ["N", 0.8383, 0.999, 0.5608], ["N", 0.6698, 0.1695, 0.5623], ["N", 0.8354, 0.4977, 0.5622], ["N", 0.0053, 0.8404, 0.5623], ["N", 0.9985, 0.3313, 0.5621], ["Ga", 0.1677, 0.6664, 0.5223], ["Ga", 0.3335, 0.9994, 0.5218], ["Ga", 0.1679, 0.1671, 0.5218], ["Ga", 0.3346, 0.5016, 0.5221], ["Ga", 0.5006, 0.8342, 0.5223], ["Ga", 0.5007, 0.3319, 0.5233], ["Ga", 0.6663, 0.6665, 0.5217], ["Ga", 0.8339, 0.9996, 0.5215], ["Ga", 0.667, 0.1677, 0.5226], ["Ga", 0.8328, 0.4982, 0.5224], ["Ga", 0.001, 0.8351, 0.522], ["Ga", 0.9991, 0.333, 0.5222], ["N", 0.0, 0.5, 0.5087], ["N", 0.1667, 0.8333, 0.5087], ["N", 0.0, 0.0, 0.5087], ["N", 0.1667, 0.3333, 0.5087], ["N", 0.3333, 0.6667, 0.5087], ["N", 0.3333, 0.1667, 0.5087], ["N", 0.5, 0.5, 0.5087], ["N", 0.6667, 0.8333, 0.5087], ["N", 0.5, 0.0, 0.5087], ["N", 0.6667, 0.3333, 0.5087], ["N", 0.8333, 0.6667, 0.5087], ["N", 0.8333, 0.1667, 0.5087], ["Ga", 0.0, 0.5, 0.4686], ["Ga", 0.1667, 0.8333, 0.4686], ["Ga", 0.0, 0.0, 0.4686], ["Ga", 0.1667, 0.3333, 0.4686], ["Ga", 0.3333, 0.6667, 0.4686], ["Ga", 0.3333, 0.1667, 0.4686], ["Ga", 0.5, 0.5, 0.4686], ["Ga", 0.6667, 0.8333, 0.4686], ["Ga", 0.5, 0.0, 0.4686], ["Ga", 0.6667, 0.3333, 0.4686], ["Ga", 0.8333, 0.6667, 0.4686], ["Ga", 0.8333, 0.1667, 0.4686], ["N", 0.1667, 0.6667, 0.4555], ["N", 0.3333, 1.0, 0.4555], ["N", 0.1667, 0.1667, 0.4555], ["N", 0.3333, 0.5, 0.4555], ["N", 0.5, 0.8333, 0.4555], ["N", 0.5, 0.3333, 0.4555], ["N", 0.6667, 0.6667, 0.4555], ["N", 0.8333, 1.0, 0.4555], ["N", 0.6667, 0.1667, 0.4555], ["N", 0.8333, 0.5, 0.4555], ["N", 0.0, 0.8333, 0.4555], ["N", 1.0, 0.3333, 0.4555], ["Ga", 0.1667, 0.6667, 0.4154], ["Ga", 0.3333, 1.0, 0.4154], ["Ga", 0.1667, 0.1667, 0.4154], ["Ga", 0.3333, 0.5, 0.4154], ["Ga", 0.5, 0.8333, 0.4154], ["Ga", 0.5, 0.3333, 0.4154], ["Ga", 0.6667, 0.6667, 0.4154], ["Ga", 0.8333, 1.0, 0.4154], ["Ga", 0.6667, 0.1667, 0.4154], ["Ga", 0.8333, 0.5, 0.4154], ["Ga", 0.0, 0.8333, 0.4154], ["Ga", 1.0, 0.3333, 0.4154], ["N", 0.0, 0.5, 0.4023], ["N", 0.1667, 0.8333, 0.4023], ["N", 0.0, 0.0, 0.4023], ["N", 0.1667, 0.3333, 0.4023], ["N", 0.3333, 0.6667, 0.4023], ["N", 0.3333, 0.1667, 0.4023], ["N", 0.5, 0.5, 0.4023], ["N", 0.6667, 0.8333, 0.4023], ["N", 0.5, 0.0, 0.4023], ["N", 0.6667, 0.3333, 0.4023], ["N", 0.8333, 0.6667, 0.4023], ["N", 0.8333, 0.1667, 0.4023], ["Ga", 0.0, 0.5, 0.3622], ["Ga", 0.1667, 0.8333, 0.3622], ["Ga", 0.0, 0.0, 0.3622], ["Ga", 0.1667, 0.3333, 0.3622], ["Ga", 0.3333, 0.6667, 0.3622], ["Ga", 0.3333, 0.1667, 0.3622], ["Ga", 0.5, 0.5, 0.3622], ["Ga", 0.6667, 0.8333, 0.3622], ["Ga", 0.5, 0.0, 0.3622], ["Ga", 0.6667, 0.3333, 0.3622], ["Ga", 0.8333, 0.6667, 0.3622], ["Ga", 0.8333, 0.1667, 0.3622], ["N", 0.1667, 0.6667, 0.349], ["N", 0.3333, 1.0, 0.349], ["N", 0.1667, 0.1667, 0.349], ["N", 0.3333, 0.5, 0.349], ["N", 0.5, 0.8333, 0.349], ["N", 0.5, 0.3333, 0.349], ["N", 0.6667, 0.6667, 0.349], ["N", 0.8333, 1.0, 0.349], ["N", 0.6667, 0.1667, 0.349], ["N", 0.8333, 0.5, 0.349], ["N", 0.0, 0.8333, 0.349], ["N", 1.0, 0.3333, 0.349], ["H", 0.3333, 1.0, 0.3281], ["H", 0.1667, 0.1667, 0.3281], ["H", 0.3333, 0.5, 0.3281], ["H", 0.5, 0.8333, 0.3281], ["H", 0.6667, 0.6667, 0.3281], ["H", 0.6667, 0.1667, 0.3281], ["H", 0.8333, 0.5, 0.3281], ["H", 0.0, 0.8333, 0.3281], ["H", 1.0, 0.3333, 0.3281], ["Ga", 0.9889, 0.4943, 0.9999], ["Ga", 0.1634, 0.8293, 0.9964], ["Ga", 0.9991, 0.0016, 0.0014], ["Ga", 0.1643, 0.3328, 0.0017], ["Ga", 0.3314, 0.6623, 0.9988], ["Ga", 0.3273, 0.1669, 0.9989], ["Ga", 0.4941, 0.4995, 0.9994], ["Ga", 0.6678, 0.8369, 0.0016], ["Ga", 0.4955, 0.9977, 0.0058], ["Ga", 0.653, 0.3266, 0.9977], ["Ga", 0.8305, 0.6681, 0.0013], ["Ga", 0.8309, 0.1638, 0.0017], ["N", 0.1606, 0.6611, 0.0109], ["N", 0.3278, 0.9969, 0.0122], ["N", 0.1655, 0.1683, 0.0145], ["N", 0.33, 0.4994, 0.0142], ["N", 0.4965, 0.8318, 0.0137], ["N", 0.4944, 0.3323, 0.0126], ["N", 0.663, 0.6674, 0.0131], ["N", 0.8338, 0.0028, 0.0151], ["N", 0.6637, 0.1662, 0.0127], ["N", 0.823, 0.4936, 0.0122], ["N", 0.0023, 0.8337, 0.0129], ["N", 0.9929, 0.3326, 0.0132], ["Ga", 0.1661, 0.6662, 0.0522], ["Ga", 0.3304, 0.9995, 0.0532], ["Ga", 0.1669, 0.1672, 0.0536], ["Ga", 0.3334, 0.5, 0.0534], ["Ga", 0.4994, 0.8317, 0.0539], ["Ga", 0.499, 0.3334, 0.0526], ["Ga", 0.6657, 0.6662, 0.0531], ["Ga", 0.8341, 0.0005, 0.0542], ["Ga", 0.6674, 0.1682, 0.0537], ["Ga", 0.8315, 0.4988, 0.0529], ["Ga", 0.0012, 0.8338, 0.0529], ["Ga", 0.9997, 0.3337, 0.0535], ["N", 0.0, 0.5, 0.0664], ["N", 0.1667, 0.8333, 0.0664], ["N", 0.0, 0.0, 0.0664], ["N", 0.1667, 0.3333, 0.0664], ["N", 0.3333, 0.6667, 0.0664], ["N", 0.3333, 0.1667, 0.0664], ["N", 0.5, 0.5, 0.0664], ["N", 0.6667, 0.8333, 0.0664], ["N", 0.5, 0.0, 0.0664], ["N", 0.6667, 0.3333, 0.0664], ["N", 0.8333, 0.6667, 0.0664], ["N", 0.8333, 0.1667, 0.0664], ["Ga", 0.0, 0.5, 0.1065], ["Ga", 0.1667, 0.8333, 0.1065], ["Ga", 0.0, 0.0, 0.1065], ["Ga", 0.1667, 0.3333, 0.1065], ["Ga", 0.3333, 0.6667, 0.1065], ["Ga", 0.3333, 0.1667, 0.1065], ["Ga", 0.5, 0.5, 0.1065], ["Ga", 0.6667, 0.8333, 0.1065], ["Ga", 0.5, 0.0, 0.1065], ["Ga", 0.6667, 0.3333, 0.1065], ["Ga", 0.8333, 0.6667, 0.1065], ["Ga", 0.8333, 0.1667, 0.1065], ["N", 0.1667, 0.6667, 0.1196], ["N", 0.3333, 1.0, 0.1196], ["N", 0.1667, 0.1667, 0.1196], ["N", 0.3333, 0.5, 0.1196], ["N", 0.5, 0.8333, 0.1196], ["N", 0.5, 0.3333, 0.1196], ["N", 0.6667, 0.6667, 0.1196], ["N", 0.8333, 1.0, 0.1196], ["N", 0.6667, 0.1667, 0.1196], ["N", 0.8333, 0.5, 0.1196], ["N", 0.0, 0.8333, 0.1196], ["N", 1.0, 0.3333, 0.1196], ["Ga", 0.1667, 0.6667, 0.1597], ["Ga", 0.3333, 1.0, 0.1597], ["Ga", 0.1667, 0.1667, 0.1597], ["Ga", 0.3333, 0.5, 0.1597], ["Ga", 0.5, 0.8333, 0.1597], ["Ga", 0.5, 0.3333, 0.1597], ["Ga", 0.6667, 0.6667, 0.1597], ["Ga", 0.8333, 1.0, 0.1597], ["Ga", 0.6667, 0.1667, 0.1597], ["Ga", 0.8333, 0.5, 0.1597], ["Ga", 0.0, 0.8333, 0.1597], ["Ga", 1.0, 0.3333, 0.1597], ["N", 0.0, 0.5, 0.1728], ["N", 0.1667, 0.8333, 0.1728], ["N", 0.0, 0.0, 0.1728], ["N", 0.1667, 0.3333, 0.1728], ["N", 0.3333, 0.6667, 0.1728], ["N", 0.3333, 0.1667, 0.1728], ["N", 0.5, 0.5, 0.1728], ["N", 0.6667, 0.8333, 0.1728], ["N", 0.5, 0.0, 0.1728], ["N", 0.6667, 0.3333, 0.1728], ["N", 0.8333, 0.6667, 0.1728], ["N", 0.8333, 0.1667, 0.1728], ["Ga", 0.0, 0.5, 0.2129], ["Ga", 0.1667, 0.8333, 0.2129], ["Ga", 0.0, 0.0, 0.2129], ["Ga", 0.1667, 0.3333, 0.2129], ["Ga", 0.3333, 0.6667, 0.2129], ["Ga", 0.3333, 0.1667, 0.2129], ["Ga", 0.5, 0.5, 0.2129], ["Ga", 0.6667, 0.8333, 0.2129], ["Ga", 0.5, 0.0, 0.2129], ["Ga", 0.6667, 0.3333, 0.2129], ["Ga", 0.8333, 0.6667, 0.2129], ["Ga", 0.8333, 0.1667, 0.2129], ["N", 0.1667, 0.6667, 0.2261], ["N", 0.3333, 1.0, 0.2261], ["N", 0.1667, 0.1667, 0.2261], ["N", 0.3333, 0.5, 0.2261], ["N", 0.5, 0.8333, 0.2261], ["N", 0.5, 0.3333, 0.2261], ["N", 0.6667, 0.6667, 0.2261], ["N", 0.8333, 1.0, 0.2261], ["N", 0.6667, 0.1667, 0.2261], ["N", 0.8333, 0.5, 0.2261], ["N", 0.0, 0.8333, 0.2261], ["N", 1.0, 0.3333, 0.2261], ["H", 0.3333, 1.0, 0.247], ["H", 0.1667, 0.1667, 0.247], ["H", 0.3333, 0.5, 0.247], ["H", 0.5, 0.8333, 0.247], ["H", 0.6667, 0.6667, 0.247], ["H", 0.6667, 0.1667, 0.247], ["H", 0.8333, 0.5, 0.247], ["H", 0.0, 0.8333, 0.247], ["H", 1.0, 0.3333, 0.247], ["O", 0.476, 0.6777, 0.6616], ["O", 0.6951, 0.0166, 0.7945], ["O", 0.4707, 0.4448, 0.6728], ["O", 0.1807, 0.8076, 0.9596], ["Ge", 0.2981, 0.8184, 0.8144], ["O", 0.7044, 0.3452, 0.6166], ["O", 0.2468, 0.8287, 0.9036], ["O", 0.1592, 0.2134, 0.9214], ["O", 0.7034, 0.2098, 0.8309], ["O", 0.6015, 0.9554, 0.9255], ["O", 0.9023, 0.4471, 0.9585], ["Si", 0.6773, 0.2782, 0.6466], ["Si", 0.877, 0.6243, 0.7664], ["O", 0.8092, 0.1699, 0.9607], ["Si", 0.1379, 0.4267, 0.7163], ["O", 0.2175, 0.658, 0.6553], ["Ge", 0.6072, 0.3008, 0.9273], ["Si", 0.1478, 0.1716, 0.721], ["O", 0.515, 0.192, 0.656], ["Ge", 0.1421, 0.0828, 0.9441], ["O", 0.3949, 0.2623, 0.8482], ["Ge", 0.4197, 0.0239, 0.6418], ["O", 0.3162, 0.7415, 0.7843], ["O", 0.8615, 0.2675, 0.7644], ["Ge", 0.8419, 0.0159, 0.8876], ["O", 0.9468, 0.2284, 0.8151], ["O", 0.5515, 0.6907, 0.9239], ["O", 0.9814, 0.8832, 0.6497], ["O", 0.2966, 0.1429, 0.9625], ["O", 0.8852, 0.752, 0.6966], ["O", 0.2521, 0.9642, 0.6569], ["O", 0.713, 0.6638, 0.6569], ["O", 0.0555, 0.0659, 0.6147], ["O", 0.8814, 0.705, 0.7947], ["O", 0.7015, 0.4831, 0.9226], ["O", 0.0136, 0.3473, 0.9224], ["O", 0.6151, 0.6486, 0.7062], ["Si", 0.1557, 0.3488, 0.9332], ["Si", 0.8741, 0.3105, 0.9388], ["O", 0.4259, 0.9968, 0.8127], ["O", 0.9852, 0.8505, 0.8402], ["Si", 0.5611, 0.6114, 0.6749], ["O", 0.9815, 0.4053, 0.8452], ["O", 0.239, 0.4362, 0.6911], ["Ge", 0.389, 0.1409, 0.8739], ["O", 0.9664, 0.0655, 0.777], ["O", 0.036, 0.6583, 0.7585], ["O", 0.782, 0.9697, 0.6636], ["Si", 0.4259, 0.5862, 0.9442], ["Si", 0.3498, 0.8538, 0.8782], ["O", 0.1731, 0.3452, 0.6101], ["O", 0.4655, 0.2344, 0.9044], ["O", 0.2142, 0.0091, 0.8701], ["O", 0.1135, 0.2889, 0.734], ["O", 0.9972, 0.0281, 0.9651], ["Si", 0.7417, 0.0104, 0.9444], ["Si", 0.74, 0.3109, 0.7585], ["Ge", 0.6785, 0.6639, 0.6191], ["Ge", 0.5983, 0.1003, 0.8031], ["Ge", 0.8633, 0.1357, 0.7827], ["Si", 0.8206, 0.1011, 0.6416], ["O", 0.0962, 0.1248, 0.8422], ["O", 0.8314, 0.6678, 0.6101], ["O", 0.0188, 0.5087, 0.6127], ["Ge", 0.1438, 0.9672, 0.6308], ["O", 0.7638, 0.3817, 0.6731], ["O", 0.506, 0.0379, 0.6111], ["O", 0.7464, 0.2687, 0.9177], ["Ge", 0.8467, 0.0251, 0.6966], ["O", 0.0991, 0.4827, 0.7937], ["O", 0.7871, 0.4595, 0.773], ["O", 0.1318, 0.8068, 0.6131], ["O", 0.2435, 0.229, 0.7942], ["Ge", 0.1621, 0.6125, 0.7673], ["Si", 0.772, 0.7439, 0.7183], ["Si", 0.8953, 0.7352, 0.664], ["O", 0.786, 0.8962, 0.7228], ["O", 0.2974, 0.7757, 0.8487], ["Si", 0.0203, 0.815, 0.8102], ["O", 0.6803, 0.8166, 0.6118], ["Si", 0.5639, 0.818, 0.9061], ["O", 0.2947, 0.2437, 0.7052], ["O", 0.4783, 0.4988, 0.9624], ["O", 0.2946, 0.0921, 0.6117], ["O", 0.5243, 0.5122, 0.6124], ["Si", 0.3084, 0.3427, 0.6794], ["O", 0.1168, 0.945, 0.9235], ["O", 0.7023, 0.894, 0.9665], ["O", 0.9993, 0.6673, 0.9192], ["O", 0.8113, 0.0954, 0.6094], ["O", 0.2114, 0.5572, 0.7386], ["O", 0.8646, 0.0587, 0.9221], ["O", 0.7328, 0.169, 0.6533], ["O", 0.9661, 0.97, 0.8836], ["Si", 0.0834, 0.4, 0.8209], ["O", 0.5908, 0.2625, 0.9622], ["Si", 0.1258, 0.0901, 0.7778], ["O", 0.8009, 0.6762, 0.7452], ["Ge", 0.8183, 0.3081, 0.6985], ["O", 0.2965, 0.4862, 0.9237], ["O", 0.4537, 0.0238, 0.8726], ["Si", 0.8536, 0.2426, 0.8423], ["O", 0.3728, 0.708, 0.6131], ["O", 0.1674, 0.0893, 0.7467], ["O", 0.7988, 0.1447, 0.7082], ["O", 0.1186, 0.7478, 0.8132], ["O", 0.222, 0.4002, 0.8317], ["Ge", 0.2539, 0.2578, 0.8296], ["Si", 0.1408, 0.8142, 0.9279], ["O", 0.9596, 0.6371, 0.6581], ["Si", 0.383, 0.7364, 0.6454], ["O", 0.2296, 0.2448, 0.6536], ["Ge", 0.0844, 0.6484, 0.6343], ["O", 0.5999, 0.198, 0.7754], ["O", 0.7226, 0.3218, 0.7266], ["O", 0.4269, 0.7731, 0.8891], ["O", 0.3768, 0.6745, 0.9631], ["O", 0.8484, 0.148, 0.8672], ["O", 0.4543, 0.8957, 0.6563], ["O", 0.8479, 0.6805, 0.9646], ["O", 0.0248, 0.0791, 0.6998], ["O", 0.9843, 0.2085, 0.6497], ["Ge", 0.8578, 0.5764, 0.9403], ["O", 0.115, 0.958, 0.7936], ["Si", 0.0672, 0.987, 0.8591], ["Si", 0.1112, 0.2204, 0.6311], ["O", 0.997, 0.421, 0.7058], ["O", 0.6849, 0.8654, 0.8829], ["O", 0.1393, 0.3462, 0.9658]]}, "definitions": "The barrier for holes is the channel's valence edge less the insulator's, and that for electrons is the insulator's conduction edge less the channel's. By our own rule, the glass's valence edge passes over one filled level for every 20 anions, which in oxides usually puts it 0.2 to 0.7 eV under the highest, and with nitrogen can put it further. Its conduction edge passes over up to as many empty levels that are spread over fewer than ten atoms.", "run_times": ["r²SCAN and HSE06 on the channel's crystal (4 atoms): 11 s on 16 vCPUs (Intel Xeon).", "melt, quench and vibrations of the glass with PET-MAD, 6 runs (114 atoms): 1,279 to 2,424 s each on 4 vCPUs (AMD EPYC, Intel Xeon).", "r²SCAN relaxation of the glass in the DFT code, 6 runs (114 atoms): 92 to 279 s each on 16 vCPUs (AMD EPYC, Intel Xeon).", "levels of the glass in the DFT code, once with HSE06 and twice with dielectric-dependent PBE0, 6 runs (114 atoms): 265 to 495 s each on 16 vCPUs (AMD EPYC, Intel Xeon).", "melt and quench of the insulator on the channel with PET-MAD, 10 runs (297 atoms): 797 to 2,267 s each on 16 vCPUs (AMD EPYC, Intel Xeon).", "r²SCAN relaxation of the stack in the DFT code, 10 runs (387 atoms): 276 to 1,215 s each on 16 vCPUs (AMD EPYC, Intel Xeon)."]}